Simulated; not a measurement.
{"formula": "MgGa2Cl8", "space_group": "C2/c", "property": "band gap", "method": {"name": "HSE06, without phonons or spin–orbit coupling, but for the values that name the coupling", "program": "dft"}, "caution": "The crystal's structure or ground state is in some doubt; see the notes after the results.", "structure": {"cell": {"a": 17.03, "b": 7.514, "c": 11.691, "beta": 131.86}, "sites": [["Mg", "4e", 0, -0.0134, 0.25], ["Ga", "8f", 0.0902, 0.2578, 0.536], ["Cl", "8f", 0.0716, 0.2273, 0.1898], ["Cl", "8f", 0.0897, 0.2552, 0.7245], ["Cl", "8f", 0.1594, 0.0124, 0.5291], ["Cl", "8f", 0.1662, 0.4937, 0.5525]], "relaxed_in": "r²SCAN+rVV10", "starting_structure": "a calculated one from the Alexandria database"}, "values": {"band_gap_eV": 5.59, "gap_type": "direct", "valence_top_at": "Γ", "conduction_bottom_at": "Γ", "least_direct_gap_eV": 5.59, "band_gap_with_spin_orbit_eV": 5.58}, "ground_state": {"method": "r²SCAN+rVV10", "program": "dft", "energy_above_hull_meV_per_atom": 0, "band_gap_eV": 4.69, "magnetic_order": "none"}, "notes_on_the_results": {"notes": ["The gap with spin–orbit coupling is HSE06's, less the 0.01 eV that the coupling takes from the gap in r²SCAN on this structure.", "The remaining notes are on the crystal's structure and ground state.", "The crystal's relaxation moved far from the starting structure."], "on_the_method": {"known_error": "In our tests on ten ionic halides to which it gave 4 to 6 eV, HSE06 was 1.1 to 2.6 eV narrower than the measured band gap."}}, "run_times": {"this_property": ["HSE06 single point with band energies (22 atoms, 16 k-points, bands at 3 k-points): 35 s on 16 vCPUs (Intel Xeon).", "r²SCAN single point (22 atoms, 18 k-points): 16 s on 4 vCPUs (Intel Xeon).", "r²SCAN single point (22 atoms, 75 k-points): 14 s on 16 vCPUs (Intel Xeon).", "r²SCAN single point with band energies (22 atoms, 18 k-points, bands at 46 k-points): 27 s on 16 vCPUs (Intel Xeon).", "r²SCAN single point with band energies (22 atoms, 18 k-points, bands at 5 k-points): 22 s on 4 vCPUs (Intel Xeon).", "r²SCAN+SOC single point with band energies (22 atoms, 18 k-points, with a search for the band edges over many further k-points): 12 s on 16 vCPUs (AMD EPYC).", "Together these used 26 vCPU-minutes.", "Of these, the runs added for a study of the band edges with spin–orbit coupling (methods run: r²SCAN, r²SCAN+SOC) used 17 vCPU-minutes.", "A calculation may also rest on runs that weren't added for it."]}}